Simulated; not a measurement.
{"material": "Pd(111) on NaTaO₃(010) (orthorhombic perovskite structure)", "family": "metal films on oxides and halides", "design": {"metal": "Pd(111)", "substrate": "NaTaO3(010)"}, "interface": "Pd(111) on NaTaO₃(010) (orthorhombic perovskite structure)", "metal_structure": "fcc", "model": "A clean film on a clean face, at 0 K. It is strained to a common cell with at least six of its atoms to a layer, and never to a smaller one or a multiple of that, even where the two lattices match, so it usually meets the face at many different sites. The work of adhesion is the work to part them, or twice the metal's surface energy if that is less. The contact angle follows from it by the Young–Dupré equation.", "method": "r²SCAN+rVV10 with PAW at 450 eV, in the DFT code. The learned potential PET-MAD searched for the face's reconstruction and the film's placing, and DFT relaxed the lowest that it found, with the ceramic's lower half held and the film's outer layers rigid. There is no dipole correction. The ceramic's surface energy is that of the lowest reconstruction that PET-MAD found in short searches of the face's smallest cell and of larger ones, by r²SCAN+rVV10, with its own PAW datasets and a smooth cutoff centred on 540 eV. It was relaxed on the slab's top, and the underside's share was taken off, so that the value is for a slab with it on both faces. A longer search might lower it. Each material's crystal, the ceramic's surface energy, the metal's and an insulator's band edges were calculated once beforehand, and aren't among this design's timed runs. The crystals and edges are from the DFT code, and a surface energy whose method isn't given above is from the DFT code.", "check_against_measurements": {"summary": "The work of adhesion was compared with published wetting, mostly read at second hand (Harding 1970, Ogino 1973, Li 1992, Gladkikh 2015, and others). Nearly all is of liquid drops, whose works were divided by 0.78, the median ratio of the liquids' measured tensions to the calculated surface energies. On 46 pairs, changes were 0.73 J/m² off, against 0.84 for predicting none, but changes of substrate alone were no better than predicting none, and Fe, Co and Ni on silica came out about 1 J/m² too low. So the least change is supported only for a change of metal. A single contact angle, fitted to all pairs, does better, at 0.60. Pairs that reacted in the laboratory were left out, though some are allowed here, such as Ti on MgO. The angle was not scored, and the height and the barrier are unchecked. Three pairs that were found later, on Y₂O₃ and BaTiO₃, were missed by 0.4 to 0.6 J/m², and leave those figures nearly as they are. Only 16 of the listed crystals were compared, so the rest are unchecked, as are films of Sb, Bi and compounds.", "properties": {"work of adhesion": {"bar": "missed, with an error in a change of 0.73 J/m² where at most 0.45 was allowed, and 73% of signs right where 80% were needed", "least_change_taken_as_resolved": "0.8 J/m²"}}, "failed": {"a work of adhesion's change between two substrates": "an error in a change of 0.68 J/m², against a bar of 0.45 and 0.60 for predicting no change"}}, "warnings": ["This face is polar, so half of its outermost plane was moved to the slab's other side. A real one may be compensated otherwise.", "There is no Hubbard U, and no spin unless the metal is a magnet, so electrons that pass to the oxide's cations are poorly described."], "caution": "Some of these results are doubtful; see the notes after them.", "work_of_adhesion_J_per_m2": null, "work_to_part_J_per_m2": null, "work_to_part_before_sides_relax_J_per_m2": null, "work_to_part_by_PET_MAD_J_per_m2": null, "given_back_as_sides_relax_J_per_m2": null, "contact_angle_degrees": null, "metal_surface_energy_J_per_m2": 1.89, "ceramic_surface_energy_mean_of_both_faces_J_per_m2": 1.21, "first_layer_above_highest_ceramic_atom_angstrom": 2.22, "first_layer_to_nearest_ceramic_atom": {"Pd–Ta": {"least_angstrom": 3.56, "mean_angstrom": 4.17, "film_atoms": 14, "film_atoms_near_the_least": 5, "near_means_within_angstrom": 0.35}, "Pd–O": {"least_angstrom": 2.21, "mean_angstrom": 2.99, "film_atoms": 14, "film_atoms_near_the_least": 5, "near_means_within_angstrom": 0.35}, "Pd–Na": {"least_angstrom": 2.64, "mean_angstrom": 3.13, "film_atoms": 14, "film_atoms_near_the_least": 4, "near_means_within_angstrom": 0.35}}, "in_the_top_angstrom_of_a_cell_of_the_bare_face": "1 Na and 2 O, for the reconstruction under the film", "area_angstrom2": 89.7, "film_principal_strains": [0.0302, -0.0513], "angle_as_laid_between_film_shortest_in_plane_bond_and_face_shortest_repeat_degrees": 0.0, "k_mesh": [5, 2, 1], "electron_barrier_with_HSE06_edges_eV": null, "ceramic_HSE06_gap_on_its_mesh_eV": 4.28, "barrier_range_over_the_middle_atoms_eV": null, "barrier_definition": "The bulk's HSE06 conduction edge, lined up on the electrostatic potential at the slab's middle atoms, less the slab's r²SCAN+rVV10 Fermi level. The range is the span of those atoms' line-ups. That span is between single sites of a thin, relaxed slab, and isn't the mean's error. In 173 test designs the innermost atoms alone moved the mean by at most about 0.25 eV.", "bulk_HSE06_and_r2SCAN_edges_seconds_on_16_CPUs": 293, "crystals": ["NaTaO₃ is indexed in Pnma, with a = 5.504 Å, b = 7.742 Å, c = 5.435 Å, as DFT relaxed it. It started from the Crystallography Open Database's entry 2310716, which PET-MAD relaxed first."], "structure_relaxed_by_PET_MAD": {"cell_angstrom": [[5.435, 0.0, 0.0], [0.0, 16.511, 0.0], [0.0, 0.0, 35.553]], "elements": ["Ta", "Ta", "Ta", "O", "O", "O", "O", "O", "O", "Na", "Na", "Na", "Na", "Na", "Na", "O", "O", "O", "O", "O", "O", "O", "O", "O", "O", "O", "O", "Ta", "Ta", "Ta", "Ta", "Ta", "Ta", "O", "O", "O", "O", "O", "O", "Na", "Na", "Na", "Na", "Na", "Na", "O", "O", "O", "O", "O", "O", "O", "O", "O", "O", "O", "O", "Ta", "Ta", "Ta", "Ta", "Ta", "Ta", "O", "O", "O", "O", "O", "O", "Na", "Na", "Na", "Na", "Na", "Na", "O", "O", "O", "O", "O", "O", "O", "O", "O", "O", "O", "O", "Ta", "Ta", "Ta", "Ta", "Ta", "Ta", "O", "O", "O", "O", "O", "O", "Na", "Na", "Na", "Na", "Na", "Na", "O", "O", "O", "O", "O", "O", "O", "O", "O", "O", "O", "O", "Ta", "Ta", "Ta", "Pd", "Pd", "Pd", "Pd", "Pd", "Pd", "Pd", "Pd", "Pd", "Pd", "Pd", "Pd", "Pd", "Pd", "Pd", "Pd", "Pd", "Pd", "Pd", "Pd", "Pd", "Pd", "Pd", "Pd", "Pd", "Pd", "Pd", "Pd", "Pd", "Pd", "Pd", "Pd", "Pd", "Pd", "Pd", "Pd", "Pd", "Pd", "Pd", "Pd", "Pd", "Pd", "Pd", "Pd", "Pd", "Pd", "Pd", "Pd", "Pd", "Pd", "Pd", "Pd", "Pd", "Pd", "Pd", "Pd"], "positions_angstrom": [[1.242, 15.036, 6.962], [1.242, 4.029, 6.962], [1.242, 9.533, 6.962], [2.192, 16.16, 5.887], [2.192, 5.152, 5.887], [2.192, 10.656, 5.887], [0.294, 2.871, 5.948], [0.294, 8.375, 5.948], [0.294, 13.879, 5.948], [3.816, 6.709, 6.636], [3.816, 12.213, 6.636], [3.816, 1.205, 6.636], [3.951, 3.98, 5.5], [3.951, 9.484, 5.5], [3.951, 14.988, 5.5], [5.234, 16.283, 7.498], [5.234, 5.275, 7.498], [5.234, 10.779, 7.498], [2.85, 2.97, 7.484], [2.85, 8.474, 7.484], [2.85, 13.977, 7.484], [1.143, 3.884, 9.1], [1.143, 9.388, 9.1], [1.143, 14.891, 9.1], [1.625, 1.133, 9.268], [1.625, 6.637, 9.268], [1.625, 12.141, 9.268], [0.058, 0.085, 9.435], [0.058, 5.589, 9.435], [0.058, 11.093, 9.435], [2.795, 2.81, 9.454], [2.795, 8.314, 9.454], [2.795, 13.818, 9.454], [4.304, 1.579, 9.598], [4.304, 7.083, 9.598], [4.304, 12.587, 9.598], [3.91, 4.309, 9.819], [3.91, 9.813, 9.819], [3.91, 15.317, 9.819], [2.743, 0.162, 11.366], [2.743, 5.666, 11.366], [2.743, 11.17, 11.366], [5.417, 2.945, 11.358], [5.417, 8.448, 11.358], [5.417, 13.952, 11.358], [0.402, 5.394, 11.372], [0.402, 10.897, 11.372], [0.402, 16.401, 11.372], [2.32, 2.685, 11.369], [2.32, 8.188, 11.369], [2.32, 13.692, 11.369], [3.858, 4.342, 13.015], [3.858, 9.846, 13.015], [3.858, 15.35, 13.015], [4.294, 1.59, 13.015], [4.294, 7.094, 13.015], [4.294, 12.598, 13.015], [2.717, 2.752, 13.304], [2.717, 8.256, 13.304], [2.717, 13.76, 13.304], [0.0, 0.0, 13.304], [0.0, 5.504, 13.304], [0.0, 11.008, 13.304], [1.576, 1.159, 13.618], [1.577, 6.669, 13.626], [1.578, 12.172, 13.62], [1.14, 3.911, 13.58], [1.142, 9.418, 13.588], [1.142, 14.918, 13.597], [2.7, 5.316, 15.259], [2.711, 10.83, 15.261], [2.695, 16.341, 15.268], [0.011, 2.612, 15.245], [0.031, 8.118, 15.258], [0.035, 13.597, 15.246], [5.026, 0.074, 15.249], [5.036, 5.554, 15.247], [5.055, 11.065, 15.266], [3.102, 2.864, 15.252], [3.127, 8.376, 15.248], [3.119, 13.869, 15.256], [1.182, 3.95, 16.793], [1.233, 9.467, 16.819], [1.158, 14.958, 16.816], [1.566, 1.17, 17.034], [1.598, 6.668, 17.014], [1.584, 12.197, 17.003], [0.055, 16.469, 17.154], [0.068, 5.463, 17.161], [0.093, 10.974, 17.188], [2.743, 2.678, 17.189], [2.765, 8.171, 17.176], [2.77, 13.692, 17.181], [4.309, 1.623, 17.364], [4.349, 7.112, 17.341], [4.313, 12.601, 17.402], [3.856, 4.373, 17.536], [3.927, 9.835, 17.563], [3.808, 15.404, 17.501], [1.135, 15.11, 20.774], [1.289, 4.135, 20.862], [1.444, 9.5, 20.854], [1.043, 1.51, 20.173], [1.362, 6.832, 20.197], [1.78, 12.219, 20.26], [0.162, 5.231, 19.135], [0.267, 10.715, 19.16], [0.047, 16.297, 19.138], [2.476, 3.021, 19.13], [2.593, 8.424, 19.138], [2.458, 14.022, 19.124], [3.092, 5.392, 20.697], [3.325, 10.638, 20.813], [2.773, 16.636, 20.436], [4.832, 3.034, 20.764], [5.081, 8.289, 20.608], [4.501, 14.409, 21.012], [3.978, 4.209, 19.647], [4.168, 9.529, 19.644], [3.799, 15.406, 19.638], [4.566, 3.018, 23.086], [7.275, 2.994, 23.332], [6.093, 5.409, 23.303], [4.926, 7.779, 23.098], [8.803, 5.396, 23.106], [7.631, 7.743, 23.268], [6.461, 10.127, 23.413], [5.317, 12.462, 23.255], [9.168, 10.132, 23.158], [8.018, 12.457, 23.294], [6.898, 14.809, 23.412], [5.727, 0.662, 23.25], [9.621, 14.799, 23.151], [8.434, 0.645, 23.152], [4.254, 1.541, 25.47], [6.982, 1.502, 25.564], [5.807, 3.863, 25.537], [4.628, 6.246, 25.472], [8.555, 3.9, 25.51], [7.37, 6.224, 25.557], [6.182, 8.555, 25.558], [5.009, 10.947, 25.55], [8.919, 8.609, 25.498], [7.758, 10.95, 25.592], [6.581, 13.288, 25.587], [5.422, 15.674, 25.548], [9.305, 13.331, 25.535], [8.182, 15.694, 25.549], [4.019, -0.019, 27.806], [6.736, -0.019, 27.806], [5.571, 2.34, 27.806], [4.407, 4.698, 27.806], [8.289, 2.34, 27.806], [7.124, 4.698, 27.806], [5.96, 7.057, 27.806], [4.795, 9.416, 27.806], [8.677, 7.057, 27.806], [7.512, 9.416, 27.806], [6.348, 11.775, 27.806], [5.183, 14.134, 27.806], [9.065, 11.775, 27.806], [7.9, 14.134, 27.806], [4.277, 3.126, 30.053], [6.995, 3.126, 30.053], [5.83, 5.485, 30.053], [4.666, 7.844, 30.053], [8.547, 5.485, 30.053], [7.383, 7.844, 30.053], [6.218, 10.202, 30.053], [5.054, 12.561, 30.053], [8.936, 10.202, 30.053], [7.771, 12.561, 30.053], [6.606, 14.92, 30.053], [5.442, 0.767, 30.053], [9.324, 14.92, 30.053], [8.159, 0.767, 30.053]]}, "structure_relaxed_by_DFT": {"cell_angstrom": [[5.435, 0.0, 0.0], [0.0, 16.511, 0.0], [0.0, 0.0, 35.553]], "elements": ["Ta", "Ta", "Ta", "O", "O", "O", "O", "O", "O", "Na", "Na", "Na", "Na", "Na", "Na", "O", "O", "O", "O", "O", "O", "O", "O", "O", "O", "O", "O", "Ta", "Ta", "Ta", "Ta", "Ta", "Ta", "O", "O", "O", "O", "O", "O", "Na", "Na", "Na", "Na", "Na", "Na", "O", "O", "O", "O", "O", "O", "O", "O", "O", "O", "O", "O", "Ta", "Ta", "Ta", "Ta", "Ta", "Ta", "O", "O", "O", "O", "O", "O", "Na", "Na", "Na", "Na", "Na", "Na", "O", "O", "O", "O", "O", "O", "O", "O", "O", "O", "O", "O", "Ta", "Ta", "Ta", "Ta", "Ta", "Ta", "O", "O", "O", "O", "O", "O", "Na", "Na", "Na", "Na", "Na", "Na", "O", "O", "O", "O", "O", "O", "O", "O", "O", "O", "O", "O", "Ta", "Ta", "Ta", "Pd", "Pd", "Pd", "Pd", "Pd", "Pd", "Pd", "Pd", "Pd", "Pd", "Pd", "Pd", "Pd", "Pd", "Pd", "Pd", "Pd", "Pd", "Pd", "Pd", "Pd", "Pd", "Pd", "Pd", "Pd", "Pd", "Pd", "Pd", "Pd", "Pd", "Pd", "Pd", "Pd", "Pd", "Pd", "Pd", "Pd", "Pd", "Pd", "Pd", "Pd", "Pd", "Pd", "Pd", "Pd", "Pd", "Pd", "Pd", "Pd", "Pd", "Pd", "Pd", "Pd", "Pd", "Pd", "Pd"], "positions_angstrom": [[1.242, 15.036, 6.962], [1.242, 4.029, 6.962], [1.242, 9.533, 6.962], [2.192, 16.16, 5.887], [2.192, 5.152, 5.887], [2.192, 10.656, 5.887], [0.294, 2.871, 5.948], [0.294, 8.375, 5.948], [0.294, 13.879, 5.948], [3.816, 6.709, 6.636], [3.816, 12.213, 6.636], [3.816, 1.205, 6.636], [3.951, 3.98, 5.5], [3.951, 9.484, 5.5], [3.951, 14.988, 5.5], [5.234, 16.283, 7.498], [5.234, 5.275, 7.498], [5.234, 10.779, 7.498], [2.85, 2.97, 7.484], [2.85, 8.474, 7.484], [2.85, 13.977, 7.484], [1.143, 3.884, 9.1], [1.143, 9.388, 9.1], [1.143, 14.891, 9.1], [1.625, 1.133, 9.268], [1.625, 6.637, 9.268], [1.625, 12.141, 9.268], [0.058, 0.085, 9.435], [0.058, 5.589, 9.435], [0.058, 11.093, 9.435], [2.795, 2.81, 9.454], [2.795, 8.314, 9.454], [2.795, 13.818, 9.454], [4.304, 1.579, 9.598], [4.304, 7.083, 9.598], [4.304, 12.587, 9.598], [3.91, 4.309, 9.819], [3.91, 9.813, 9.819], [3.91, 15.317, 9.819], [2.743, 0.162, 11.366], [2.743, 5.666, 11.366], [2.743, 11.17, 11.366], [5.417, 2.945, 11.358], [5.417, 8.448, 11.358], [5.417, 13.952, 11.358], [0.402, 5.394, 11.372], [0.402, 10.897, 11.372], [0.402, 16.401, 11.372], [2.32, 2.685, 11.369], [2.32, 8.188, 11.369], [2.32, 13.692, 11.369], [3.858, 4.342, 13.015], [3.858, 9.846, 13.015], [3.858, 15.35, 13.015], [4.294, 1.59, 13.015], [4.294, 7.094, 13.015], [4.294, 12.598, 13.015], [2.717, 2.752, 13.304], [2.717, 8.256, 13.304], [2.717, 13.76, 13.304], [0.0, 0.0, 13.304], [0.0, 5.504, 13.304], [0.0, 11.008, 13.304], [1.574, 1.162, 13.626], [1.574, 6.671, 13.632], [1.574, 12.174, 13.626], [1.14, 3.913, 13.583], [1.142, 9.42, 13.589], [1.142, 14.921, 13.596], [2.692, 5.299, 15.244], [2.7, 10.813, 15.243], [2.688, 16.318, 15.254], [0.012, 2.603, 15.235], [0.027, 8.11, 15.243], [0.031, 13.589, 15.235], [5.012, 0.071, 15.241], [5.025, 5.554, 15.241], [5.041, 11.063, 15.257], [3.11, 2.872, 15.245], [3.133, 8.382, 15.24], [3.125, 13.875, 15.248], [1.179, 3.952, 16.781], [1.225, 9.461, 16.803], [1.158, 14.956, 16.798], [1.56, 1.176, 16.996], [1.593, 6.669, 16.987], [1.58, 12.194, 16.971], [0.055, 16.463, 17.142], [0.064, 5.459, 17.151], [0.088, 10.969, 17.173], [2.742, 2.674, 17.177], [2.762, 8.167, 17.164], [2.767, 13.684, 17.173], [4.311, 1.628, 17.356], [4.352, 7.121, 17.329], [4.319, 12.608, 17.392], [3.851, 4.376, 17.523], [3.917, 9.842, 17.548], [3.806, 15.404, 17.485], [1.124, 15.14, 20.764], [1.27, 4.152, 20.847], [1.43, 9.495, 20.833], [1.035, 1.519, 20.175], [1.325, 6.851, 20.207], [1.655, 12.246, 20.276], [0.147, 5.247, 19.127], [0.253, 10.72, 19.145], [0.042, 16.311, 19.121], [2.468, 3.026, 19.116], [2.583, 8.422, 19.121], [2.445, 14.022, 19.108], [3.067, 5.408, 20.683], [3.27, 10.681, 20.759], [2.77, 16.643, 20.43], [4.82, 3.048, 20.745], [5.044, 8.321, 20.626], [4.51, 14.399, 20.97], [3.959, 4.224, 19.64], [4.139, 9.556, 19.635], [3.789, 15.412, 19.624], [4.578, 3.07, 23.045], [7.288, 3.052, 23.292], [6.101, 5.459, 23.268], [4.931, 7.828, 23.03], [8.812, 5.452, 23.043], [7.64, 7.8, 23.223], [6.466, 10.173, 23.365], [5.335, 12.508, 23.215], [9.176, 10.19, 23.127], [8.039, 12.524, 23.245], [6.921, 14.869, 23.367], [5.742, 0.707, 23.218], [9.646, 14.852, 23.114], [8.451, 0.705, 23.087], [4.271, 1.537, 25.413], [6.999, 1.5, 25.49], [5.816, 3.858, 25.468], [4.635, 6.243, 25.406], [8.576, 3.905, 25.436], [7.384, 6.226, 25.484], [6.181, 8.549, 25.479], [5.015, 10.943, 25.492], [8.932, 8.608, 25.43], [7.77, 10.953, 25.518], [6.593, 13.287, 25.515], [5.436, 15.668, 25.485], [9.324, 13.329, 25.477], [8.206, 15.7, 25.475], [4.021, -0.045, 27.731], [6.738, -0.045, 27.731], [5.574, 2.314, 27.731], [4.409, 4.672, 27.731], [8.291, 2.314, 27.731], [7.126, 4.672, 27.731], [5.962, 7.031, 27.731], [4.797, 9.39, 27.731], [8.679, 7.031, 27.731], [7.515, 9.39, 27.731], [6.35, 11.749, 27.731], [5.185, 14.107, 27.731], [9.067, 11.749, 27.731], [7.903, 14.107, 27.731], [4.28, 3.1, 29.977], [6.997, 3.1, 29.977], [5.832, 5.459, 29.977], [4.668, 7.817, 29.977], [8.55, 5.459, 29.977], [7.385, 7.817, 29.977], [6.221, 10.176, 29.977], [5.056, 12.535, 29.977], [8.938, 10.176, 29.977], [7.773, 12.535, 29.977], [6.609, 14.894, 29.977], [5.444, 0.741, 29.977], [9.326, 14.894, 29.977], [8.162, 0.741, 29.977]]}, "notes_on_the_results": {"warnings": ["The film wasn't laid on the reconstruction whose surface energy is given, but on a costlier one. On the lower one its height, its structure and any barrier could differ a good deal."], "why_null": "Values of work_of_adhesion_J_per_m2, work_to_part_J_per_m2, work_to_part_before_sides_relax_J_per_m2, work_to_part_by_PET_MAD_J_per_m2, given_back_as_sides_relax_J_per_m2, contact_angle_degrees, electron_barrier_with_HSE06_edges_eV and barrier_range_over_the_middle_atoms_eV that aren't known to be sound are left out."}, "run_times": ["search of a film's placings with PET-MAD (176 atoms): 114 s on 16 vCPUs (Intel Xeon).", "r²SCAN+rVV10 relaxation of a slab, 5 runs (56 to 176 atoms): 156 to 592 s each on 16 vCPUs (AMD EPYC, Intel Xeon).", "r²SCAN+rVV10 levels of a slab (176 atoms): 229 s on 16 vCPUs (Intel Xeon)."]}